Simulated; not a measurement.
{"formula": "AgAuF6", "space_group": "P312", "property": "effective masses", "method": {"name": "r²SCAN without spin–orbit coupling or phonons, as the bare bands' conductivity masses, averaged over each edge's carriers at 300 K", "program": "The DFT code and BoltzTraP2 26.3.1", "known_error": "We have no test on the edges of a gap that may lie between d levels, whose masses depend strongly on the functional."}, "notes": ["A carrier's mass is the harmonic mean over directions.", "The distance to the next band is the least at one k-point, among the states within 0.1 eV of the edge.", "Spin–orbit coupling on its heavy atoms can change the masses markedly.", "Coordinates of k are in the reciprocal axes of the conventional cell.", "The remaining notes are on the crystal's structure and ground state.", "r²SCAN puts Cu's and Ag's filled d levels too high, so such a compound's gap is typically 1 to 2 eV too narrow, and can close."], "caution": "Some of these results are doubtful; see the notes after them.", "structure": {"cell": {"a": 5.133, "c": 5.146}, "sites": [["Ag", "1a", 0, 0, 0], ["Au", "1d", "1/3", "2/3", 0.5], ["F", "6l", 0.0303, 0.3598, 0.2741]], "relaxed_in": "r²SCAN", "starting_structure": "a calculated one from the Alexandria database"}, "values": {"electron_mass_mₑ": 1.6, "electron_masses_by_direction_mₑ": {"in the ab plane": 1.5, "along c": 1.8}, "electron_density_of_states_mass_mₑ": 2.3, "effective_density_of_conduction_states_at_300_K_per_cm3": 9e+19, "conduction_bottom_at": "near k = (0.33, 0.33, 0.34)", "distance_to_the_next_conduction_band_eV": 0.17, "hole_mass_mₑ": 1.7, "hole_masses_by_direction_mₑ": {"in the ab plane": 3.6, "along c": 0.81}, "hole_density_of_states_mass_mₑ": 6.6, "effective_density_of_valence_states_at_300_K_per_cm3": 4.2e+20, "valence_top_at": "near k = (0.02, −0.01, 0.19)", "distance_to_the_next_valence_band_eV": 0.06}, "ground_state": {"method": "r²SCAN", "program": "dft", "energy_above_hull_meV_per_atom": 0, "magnetic_order": "none"}, "notes_on_the_results": {"notes": ["HSE06 puts the valence top near k = (0.33, 0.33, 0.17), so the holes' masses may differ from these.", "The gap of these bands, 0.79 eV, is well under HSE06's with spin–orbit coupling, 1.45, so their edges may be other states than the real ones, or have other shapes."]}, "run_times": {"this_property": ["r²SCAN single point with band energies, 3 runs (8 atoms, 6×6×6 k-mesh): from 9 s (bands at 2 k-points) to 16 s (bands at 65 k-points) on 4 vCPUs (AMD EPYC), summing to 37 s.", "r²SCAN single point with band energies, 4 runs (8 atoms, 6×6×6 k-mesh): from 7 s (bands at 248 k-points) to 16 s (bands at 320 k-points) on 16 vCPUs, summing to 42 s.", "BoltzTraP2, band interpolation and Boltzmann transport (8 atoms, 4 bands, 577 irreducible k-points): 47 s on 4 vCPUs (AMD EPYC).", "Together these used 17 vCPU-minutes."]}}